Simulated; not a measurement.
{"formula": "BaMg2Au3", "space_group": "Cmcm", "property": "plasma frequency and Fermi velocity", "method": {"name": "r²SCAN", "program": "The DFT code and BoltzTraP2 26.3.1", "known_error": "In our tests on 28 metals, its plasma frequencies missed the measured ones by 13% in the median and were mostly too high, most of all in the magnets Fe and FeSn, at 1.7 and 2.6 times the measured."}, "notes": ["BoltzTraP2 interpolated the bands from 870 irreducible k-points. The sums over the Fermi surface are at 300 K, without spin–orbit coupling. The plasma frequency is Drude's, unscreened. All electrons are taken to have one mean free path λ, which isn't calculated. Correlations that make electrons heavier are left out."], "values": {"plasma_frequency_eV": 3.56, "rms_fermi_velocity_1e5_m_per_s": 5.35, "resistivity_times_mean_free_path_1e-16_ohm_m2": 22.8, "lowest_plasma_frequency_eV": 3.19, "highest_plasma_frequency_eV": 3.86, "resistivity_times_mean_free_path_along_best_axis_1e-16_ohm_m2": 20.8, "resistivity_times_mean_free_path_along_worst_axis_1e-16_ohm_m2": 28.1}, "structure": {"cell": {"a": 11.161, "b": 8.724, "c": 5.926}, "sites": [["Ba", "4c", 0, 0.1849, 0.25], ["Mg", "8e", 0.298, 0, 0], ["Au", "4c", 0, 0.5755, 0.25], ["Au", "8g", 0.188, 0.7851, 0.25]], "relaxed_in": "r²SCAN", "starting_structure": "a calculated one from the Alexandria database"}, "ground_state": {"method": "r²SCAN", "program": "dft", "energy_above_hull_meV_per_atom": 23, "magnetic_order": "none"}, "notes_on_the_results": {"notes": ["The plasma frequency is 3.86 eV along b, 3.58 along c and 3.19 along a, with a root mean square of 3.56. On their own k-mesh, these sums have 0.41 states per eV and atom at the Fermi level.", "The resistivity times λ is 20.8 × 10⁻¹⁶ Ω m² along b, 20.9 along c and 28.1 along a, with a harmonic mean of 22.8."]}, "run_times": {"this_property": ["r²SCAN single point with band energies, 7 runs (12 atoms, 180 k-points): from 17 s (bands at 58 k-points) to 34 s (bands at 870 k-points) on 16 vCPUs (AMD EPYC), summing to 2.6 min.", "BoltzTraP2, band interpolation and Boltzmann transport, 4 runs (12 atoms, 6 bands): from 4 s (58 irreducible k-points) to 9 s (870 irreducible k-points) on 4 vCPUs (AMD EPYC), summing to 25 s.", "Together these used 44 vCPU-minutes."]}}